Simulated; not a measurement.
{"formula": "AgFe(SeO4)2", "space_group": "C2/m", "property": "refractive index and optical absorption", "method": {"name": "r²SCAN+U by independent particles, moved to HSE06's gap, without excitons, local fields, phonons or spin–orbit coupling", "program": "dft", "known_error": "We have no test on magnets, and in our tests on 54 other crystals with direct gaps over 1.2 eV, it missed the refractive index measured below the gap by 3% on average."}, "notes": ["In a magnet one shift for all transitions is crude, and those within an ion's own shell, which colour many such crystals, are missing.", "The onsets share the error of HSE06's gap. In our tests on 44 magnetic insulators of 3d metals, HSE06 missed the measured gap, mostly an edge of absorption, by 0.7 eV on average, and was usually too wide.", "The remaining notes are on the crystal's structure and ground state.", "In our tests on oxides, the gap in r²SCAN with a U missed measured ones by 0.5 eV on average, and was about as often too wide as too narrow.", "r²SCAN+U can choose the wrong magnetic order, or give one to a crystal that really has none."], "values": {"refractive_index_at_long_wavelengths": 1.92, "electronic_permittivity": 3.68, "refractive_index_at_589_nm": 2.01, "refractive_index_at_589_nm_by_polarisation": {"at 5° from b": 1.97, "at 30° from a": 1.98, "at 28° from c": 2.09}, "birefringence_at_long_wavelengths": 0.076, "birefringence_at_589_nm": 0.121, "abbe_number": null, "onset_of_direct_absorption_at_1_per_μm_eV": 2.56, "onset_above_band_gap_eV": 0.1, "onset_of_direct_absorption_at_10_per_μm_eV": 3.31, "direct_absorption_at_589_nm_per_μm": 0, "efficiency_of_an_ideal_solar_cell_0.5_μm_thick_by_direct_absorption_percent": 11.1}, "structure": {"cell": {"a": 8.275, "b": 5.476, "c": 7.268, "beta": 88.72}, "sites": [["Ag", "2a", 0, 0, 0], ["Fe", "2c", 0, 0, 0.5], ["Se", "4i", 0.3614, 0, 0.2785], ["O", "4i", 0.2358, 0, 0.4581], ["O", "4i", 0.28, 0, 0.0791], ["O", "8j", 0.0206, 0.2546, 0.7022]], "relaxed_in": "r²SCAN+U (U = 2.5 eV on Fe)", "starting_structure": "a calculated one, made by putting other elements into a structure from the Materials Project or the Crystallography Open Database and relaxing it with the learned potential PET-OMat"}, "ground_state": {"method": "r²SCAN+U", "program": "dft", "energy_above_hull_meV_per_atom": 0, "magnetic_order": "antiferromagnetic"}, "notes_on_the_results": {"notes": ["Every transition is moved up by 1.13 eV, which makes the least direct gap 2.47 eV, as in HSE06. That is also its band gap.", "The transition across r²SCAN+U's least direct gap is forbidden or nearly so: its Kane energy 2|p|²/m is under 0.01 eV. No transition at that point up to 3.0 eV higher has a mean Kane energy of 1 eV.", "Some polarisation reaches 1 per μm at 2.51 eV, and at 2.69 eV all of them do, a spread of 0.18 eV. The first polarisation lies at 27° from c and the last at 23° from b, 73° apart.", "Up to 9 eV, the mean ε₂, smoothed, has 5 peaks, of which the lowest in energy and the most prominent are 0.77 at 2.8 eV, 1.7 at 3.5 eV, 2.2 at 6.3 eV and 2.4 at 7.9 eV.", "The mean index rises by 0.1548 from 656 to 486 nm, for an Abbe number of 6.5, which doesn't count, since the crystal absorbs at or near those wavelengths.", "Sunlight (AM1.5G) offers 6.6 mA/cm² above the band gap of 2.47 eV, of which a film 500 nm thick on a mirror, with no reflection at its front, absorbs 5.6. With only the radiative loss of a perfect absorber with that gap, a film's efficiency would be 11.1%."]}, "run_times": {"this_property": ["HSE06 single point with band energies (24 atoms, 30 k-points, bands at 8 k-points, spin-polarised): 68 s on 16 vCPUs (AMD EPYC).", "r²SCAN+U single point with independent-particle optics, 2 runs (24 atoms, 128 k-points, spin-polarised): 58 s (1 k-point for the optics, 41 empty bands) and 34 min (81 empty bands) on 16 vCPUs (AMD EPYC).", "Together these used 9.6 vCPU-hours."]}}